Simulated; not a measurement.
{"formula": "Mn2FeWO6", "space_group": "P1", "property": "magnetic ground state among collinear orders", "method": {"name": "r²SCAN+U (U = 1.7 eV on Mn, 2.5 eV on Fe and 3 eV on W)", "program": "dft", "known_error": "On oxides and halides with a U in our tests, it told rightly whether a magnet has a net moment or is an antiferromagnet in 158 of 184, missed measured ordered moments by 0.3 μB on average, and gave an order to 10 of 11 that really have none."}, "notes": ["The moments are spins alone, and a site's is that within a sphere whose radius is about 0.4 of its atom's shortest bond.", "A label such as Mn2 counts that element's sites, in the structure's order.", "The values with spin–orbit coupling rest on a further run, with no atom moved and the spins started along c. All the others leave it out.", "In our tests on oxides, the gap in r²SCAN with a U missed measured ones by 0.5 eV on average, and was about as often too wide as too narrow.", "With spin–orbit coupling a gap in r²SCAN+U is usually too narrow, so it needn't be nearer the real one than the gap without.", "With a U, an order of the d orbitals can distort a crystal far more than it really does."], "caution": "Some of these results are doubtful; see the notes after them.", "structure": {"cell": {"a": 5.286, "b": 5.292, "c": 5.53, "alpha": 117.43, "beta": 91.47, "gamma": 119.3}, "sites": [["Mn", "1a", 0, 0, 0], ["Mn", "1a", 0.4924, 0.9878, 0.4832], ["Fe", "1a", 0.7721, 0.5458, 0.3273], ["W", "1a", 0.2812, 0.5622, 0.8446], ["O", "1a", 0.0814, 0.7246, 0.1222], ["O", "1a", 0.1636, 0.7042, 0.6334], ["O", "1a", 0.3989, 0.4705, 0.1294], ["O", "1a", 0.5325, 0.4597, 0.6456], ["O", "1a", 0.6447, 0.0335, 0.1154], ["O", "1a", 0.9291, 0.1087, 0.6475]], "relaxed_in": "r²SCAN+U (U = 1.7 eV on Mn, 2.5 eV on Fe and 3 eV on W)", "starting_structure": "a calculated one from the Materials Project"}, "values": {"magnetic_order": "antiferromagnetic", "kind_of_order_is_decided_in_this_method": true, "net_moment_μB_per_formula_unit": 0.0, "site_moments_μB": {"Mn2": [4.17, -4.17], "Mn1": [4.11, -4.11], "Fe": [3.38, -3.38], "W": [0.05, -0.05], "O4": [0.04, -0.04], "O6": [0.04, -0.04], "O2": [0.05, -0.05], "O3": [0.03, -0.03]}, "with_spin_orbit": {"sizes_of_spin_moments_μB": {"Mn": 4.13, "Fe": 3.38}}, "without_it_on_the_same_k_points": {"sizes_of_spin_moments_μB": {"Mn": 4.14, "Fe": 3.38}}, "list_of_orders": [{"order": "the ground state's order (spins opposed in none of the Fe–Mn1 pairs at 3.12 Å, none of the Fe–Mn2 pairs at 3.13 Å, none at 3.16 Å and all of the Fe–Mn1 pairs at 3.42 Å)", "energy_meV_per_magnetic_atom": -26}, {"order": "spins opposed in all of the Fe–Mn1 pairs at 3.12 Å, none of the Fe–Mn2 pairs at 3.13 Å, none at 3.16 Å and all of the Fe–Mn1 pairs at 3.42 Å", "energy_meV_per_magnetic_atom": -24}, {"order": "spins opposed in none of the Fe–Mn1 pairs at 3.12 Å, none of the Fe–Mn2 pairs at 3.13 Å, all at 3.16 Å and all of the Fe–Mn1 pairs at 3.42 Å", "energy_meV_per_magnetic_atom": -21}, {"order": "Fe opposed to Mn (spins opposed in all of the Fe–Mn1 pairs at 3.12 Å, all of the Fe–Mn2 pairs at 3.13 Å, all at 3.16 Å and all of the Fe–Mn1 pairs at 3.42 Å)", "energy_meV_per_magnetic_atom": -10.1}, {"order": "parallel spins", "energy_meV_per_magnetic_atom": 0}]}, "measured": ["The measured magnetic order is antiferromagnetic, at low temperature, for the crystal whose published structure has space group R3 (Li et al., Advanced Materials, 2015).", "A real order can be non-collinear, or repeat over a longer distance than any of the few arrangements that are calculated."], "ground_state": {"method": "r²SCAN+U", "program": "dft", "energy_above_hull_meV_per_atom": 33}, "notes_on_the_results": {"notes": ["By their coarse meshes of k-points, the list's energies can be several meV off.", "The crystal's relaxation began in space group R3 with 10 atoms in the primitive cell, and didn't keep that symmetry.", "The lowest calculated mixture of competing phases rests on the fitted energy of Fe, with which that metal's compounds are usually off by 0.1 eV for each of its atoms, and seldom by over 0.3. Alloys and other metal-rich compounds of Fe are left out in r²SCAN+U, and one of them might lower the mixture.", "Spins are parallel out to 3.16 Å, and opposed in all of the Fe–Mn1 pairs at 3.40 Å and in all at 3.43 Å.", "This is the lowest state found from 32 collinear starts. The list's distances and energies, per Mn or Fe atom, are from rougher runs with fewer k-points, on the structure relaxed from parallel spins. With the two compared states relaxed and with the full k-points, this state lies 27 meV per Mn or Fe atom below parallel spins. The list leaves out further states, from −19.5 up.", "The electrons with a U may settle in several states, and this is the lowest that a search found in this cell. The orbitals with a U have less symmetry than the starting structure, and the atoms were free to follow. A run that starts from free atoms' orbitals, with high parallel spins, ends instead in a metal. Before DFT's relaxation, which may have begun from a structure that a learned potential had relaxed, that lies 64 meV per atom above the lowest state that a search of the orbitals finds."]}}